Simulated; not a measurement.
{"formula": "CaLa2Rh", "space_group": "R-3m", "property": "relaxed structure and formation energy", "method": {"name": "r²SCAN", "program": "dft", "known_error": "On alloys and other crystals with few anions or none in our tests, it missed measured formation enthalpies by 0.05 eV per atom and volumes by 1.5% on average. Its competing phases and elements may have used any of our builds. Put on one zero, their energies agreed within 0.13 meV per atom in nine of ten, but about one magnetic run in fifty ended in another state."}, "notes": ["A learned potential took the relaxation's first steps, and DFT finished it. No distortion of lower symmetry was looked for, except any that an order of spins or orbitals brings, so the crystal may be unstable against one.", "The hull is built from a list of measured and predicted phases of these elements, in the same method. Most of those were relaxed by a learned potential and then loosely by DFT, which in a few left the potential's cell as it was.", "In our tests the cohesive energies of 22 transition metals missed by 0.4 eV per atom on average, and a compound carries its elements' errors in proportion.", "The states at the Fermi level are averaged over about 0.1 eV.", "The formation energy is relative to fcc Ca, double hcp La and fcc Rh.", "Our list of phases has no other structure of this formula, so none was compared."], "caution": "Some of these results are doubtful; see the notes after them.", "structure": {"cell": {"a": 4.124, "c": 30.02}, "sites": [["Ca", "3a", 0, 0, 0], ["La", "6c", 0, 0, 0.2192], ["Rh", "3b", 0, 0, 0.5]], "relaxed_in": "r²SCAN", "before_relaxation": {"source": "a calculated one from the Alexandria database", "space_group": "R-3m", "cell": {"a": 4.134, "c": 29.531}, "sites": [["Ca", "3a", 0, 0, 0], ["La", "6c", 0, 0, 0.2201], ["Rh", "3b", 0, 0, 0.5]]}}, "values": {"formation_energy_eV_per_atom": -0.422, "energy_above_hull_meV_per_atom": 39, "cohesive_energy_eV_per_atom": 4.27, "band_gap_eV": 0.0, "states_at_fermi_level_per_eV_per_atom": 0.95, "unenhanced_sommerfeld_coefficient_mJ_per_K2_per_mol_of_atoms": 2.23, "density_g_per_cm3": 4.74, "volume_Å3_per_atom": 36.84, "magnetic_order": "ferromagnetic", "kind_of_order_is_decided_in_this_method": false, "net_moment_μB_per_formula_unit": 0.45, "dimensions_of_bonding": 3, "is_polar": false, "nearest_neighbours_Å": {"La–Rh": 2.86, "Ca–Ca": 4.12}, "neighbours": {"Ca": "6 Ca at 4.12 Å and 6 La at 4.17 Å [cuboctahedron]", "La": "3 Rh at 2.86 Å, 9 La (3 at 3.95 and 6 at 4.12 Å) and 3 Ca at 4.17 Å", "Rh": "6 La at 2.86 Å [octahedron]"}, "lowest_mixture_of_other_formulas": [{"formula": "La7Rh3", "space_group": "P6_3mc", "share_of_atoms": 0.417, "formation_energy_eV_per_atom": -0.572, "structure_is_from": "the Materials Project"}, {"formula": "La5Rh3", "space_group": "P-1", "share_of_atoms": 0.333, "formation_energy_eV_per_atom": -0.67, "structure_is_from": "Alexandria"}, {"formula": "Ca", "share_of_atoms": 0.25}], "energy_above_that_mixture_meV_per_atom": 39}, "notes_on_the_results": {"notes": ["The magnetic order is undecided, since a rougher run with opposed spins, which are slight within the atomic spheres, ended near or below parallel spins and wasn't followed up. DFT often gives a metal weak moments that the real one lacks, so this one's may not be real."]}, "run_times": {"relaxation_and_ground_state": ["The learned potential PET-MAD, first guess at the structure, which DFT may not use (4 atoms): 19 s on 4 vCPUs (AMD EPYC).", "r²SCAN single point, 6 runs: from 6 s (4 atoms, 338 k-points, light settings) to 49 s (8 atoms, 169 k-points, spin-polarised, light settings) on 4 vCPUs (Intel Xeon), summing to 2.2 min.", "r²SCAN single point, 2 runs (8 atoms, 196 k-points, spin-polarised, light settings): 13 to 15 s each on 16 vCPUs (AMD EPYC).", "r²SCAN relaxation, 3 runs (4 atoms): from 19 s (2,000 k-points, 5 steps) to 2.5 min (2,000 k-points, spin-polarised, 4 steps) on 16 vCPUs (Intel Xeon), summing to 3.2 min.", "r²SCAN single point with band energies (4 atoms, 2,000 k-points, bands at 180 k-points, spin-polarised): 20 s on 16 vCPUs (AMD EPYC).", "Together these used 74 vCPU-minutes."]}}